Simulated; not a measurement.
{"formula": "Ba3Sr2In4", "space_group": "P-3m1", "property": "relaxed structure and formation energy", "method": {"name": "r²SCAN", "program": "dft", "known_error": "On alloys and other crystals with few anions or none in our tests, it missed measured formation enthalpies by 0.05 eV per atom and volumes by 1.5% on average. Its competing phases and elements may have used any of our builds. Put on one zero, their energies agreed within 0.13 meV per atom in nine of ten, but about one magnetic run in fifty ended in another state."}, "notes": ["A learned potential took the relaxation's first steps, and DFT finished it. No distortion of lower symmetry was looked for, except any that an order of spins or orbitals brings, so the crystal may be unstable against one.", "The hull is built from a list of measured and predicted phases of these elements, in the same method. Most of those were relaxed by a learned potential and then loosely by DFT, which in a few left the potential's cell as it was.", "The states at the Fermi level are averaged over about 0.1 eV.", "A label such as Ba1 counts that element's sites, in the structure's order.", "The formation energy is relative to bcc Ba, fcc Sr (ferromagnetic in r²SCAN, unlike the real metal; the moments lower that metal by about 8 meV per Sr atom) and tetragonal In.", "Our list of phases has no other structure of this formula, so none was compared."], "structure": {"cell": {"a": 5.958, "c": 11.18}, "sites": [["Ba", "1a", 0, 0, 0], ["Ba", "2d", "1/3", "2/3", 0.4111], ["Sr", "2d", "1/3", "2/3", 0.7904], ["In", "2c", 0, 0, 0.356], ["In", "2d", "1/3", "2/3", 0.0982]], "relaxed_in": "r²SCAN", "before_relaxation": {"source": "a calculated one from the Alexandria database", "space_group": "P-3m1", "cell": {"a": 5.974, "c": 11.21}, "sites": [["Ba", "1a", 0, 0, 0], ["Ba", "2d", "1/3", "2/3", 0.4125], ["Sr", "2d", "1/3", "2/3", 0.7918], ["In", "2c", 0, 0, 0.3483], ["In", "2d", "1/3", "2/3", 0.1015]]}}, "values": {"formation_energy_eV_per_atom": -0.47, "energy_above_hull_meV_per_atom": 59, "cohesive_energy_eV_per_atom": 2.61, "band_gap_eV": 0.0, "states_at_fermi_level_per_eV_per_atom": 0.72, "unenhanced_sommerfeld_coefficient_mJ_per_K2_per_mol_of_atoms": 1.7, "density_g_per_cm3": 5.06, "volume_Å3_per_atom": 38.19, "magnetic_order": "none", "dimensions_of_bonding": 3, "is_polar": false, "nearest_neighbours_Å": {"In–In": 3.22, "Sr–In": 3.44, "Ba–In": 3.49}, "neighbours": {"Ba1": "8 In (6 at 3.61 and 2 at 3.98 Å) and 6 Sr at 4.16 Å", "Ba2": "4 In (3 at 3.49 and 1 at 3.50 Å), 3 Ba at 3.97 Å and 4 Sr (3 at 4.11 and 1 at 4.24 Å)", "Sr": "7 In (1 at 3.44, 3 at 3.66 and 3 at 3.81 Å) and 7 Ba (3 at 4.11, 3 at 4.16 and 1 at 4.24 Å)", "In1": "1 In at 3.22 Å, 4 Ba (3 at 3.49 and 1 at 3.98 Å) and 3 Sr at 3.81 Å", "In2": "4 Sr (1 at 3.44 and 3 at 3.66 Å) and 4 Ba (1 at 3.50 and 3 at 3.61 Å)"}, "lowest_mixture_of_other_formulas": [{"formula": "BaIn", "space_group": "Cmcm", "share_of_atoms": 0.667, "formation_energy_eV_per_atom": -0.579, "structure_is_from": "the Materials Project"}, {"formula": "Sr28In11", "space_group": "Imm2", "share_of_atoms": 0.188, "formation_energy_eV_per_atom": -0.388, "structure_is_from": "the Materials Project"}, {"formula": "Sr3In2", "space_group": "C2/c", "share_of_atoms": 0.145, "formation_energy_eV_per_atom": -0.484, "structure_is_by_analogy": true}], "energy_above_that_mixture_meV_per_atom": 59}, "notes_on_the_results": {"notes": ["The relaxed crystal is itself among the listed phases, one from Alexandria.", "No moments survive from a start with parallel spins. The first, coarse run had moments, which died in the relaxation."]}, "run_times": {"relaxation_and_ground_state": ["The learned potential PET-MAD, first guess at the structure, which DFT may not use (9 atoms): 14 s on 4 vCPUs (Intel Xeon).", "r²SCAN single point, 3 runs (9 atoms): from 12 s (144 k-points, light settings) to 24 s (144 k-points, spin-polarised, light settings) on 4 vCPUs (AMD EPYC), summing to 53 s.", "r²SCAN relaxation, 3 runs (9 atoms): from 10 s (375 k-points, 2 steps) to 22 s (196 k-points, spin-polarised, 6 steps) on 16 vCPUs (AMD EPYC), summing to 53 s.", "r²SCAN single point with band energies (9 atoms, 196 k-points, bands at 110 k-points): 12 s on 16 vCPUs (AMD EPYC).", "Together these used 22 vCPU-minutes."]}}